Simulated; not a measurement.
{"formula": "PbBr2", "space_group": "Pnma", "property": "relaxed structure and ground state", "method": {"name": "PBEsol", "program": "dft", "in_general": "The crystal is relaxed with density functional theory in a plane-wave PAW code, using PBEsol, a GGA functional, with spin. DFT starts from a learned potential's guess (PET-MAD or PET-OMat) where that lies near the starting structure, and from the starting structure too where the guess goes far. A few collinear magnetic orders are tried wherever a moment survives, and the relaxation keeps the starting symmetry unless such an order lowers it. All this is at 0 K, for perfectly ordered crystals, without zero-point energy, spin–orbit coupling, a Hubbard U or long-range dispersion forces.", "caveats": ["Spin–orbit coupling, which is left out, may narrow this gap. In our tests on 186 insulators with lead, pooled over methods from PBE and r²SCAN to hybrids and G₀W₀, it took 0.3 eV off the gap in the median, and up to 1.4."]}, "structure": {"cell": {"a": 7.955, "b": 4.679, "c": 9.612}, "sites": [["Pb", "4c", 0.2338, 0.25, 0.0874], ["Br", "4c", 0.0137, 0.25, 0.8405], ["Br", "4c", 0.1411, 0.25, 0.4167]], "relaxed_in": "PBEsol", "starting_structure": "a measured one from the Crystallography Open Database", "before_relaxation": {"space_group": "Pnma", "cell": {"a": 8.068, "b": 4.767, "c": 9.466}, "sites": [["Pb", "4c", 0.235, 0.25, 0.087], ["Br", "4c", 0.02, 0.25, 0.83], ["Br", "4c", 0.14, 0.25, 0.43]]}}, "values": {"volume_Å3_per_atom": 29.81, "density_g_per_cm3": 6.81, "formation_energy_eV_per_atom": -0.882, "band_gap_eV": 3.03, "least_direct_gap_eV": 3.15, "magnetic_order": "none"}, "measured": ["Measured at an unlisted temperature: a = 8.068 Å, b = 4.767 Å and c = 9.466 Å (Wyckoff, Crystal Structures, volume 1, 1963; COD 9009196). The relaxed volume is 1.7% smaller. In the measured cell, the relaxed fractional coordinates put every atom within 0.13 Å of its measured place."], "notes_on_the_results": {"notes": ["Relaxed PbBr₂: space group Pnma, 12 atoms in the primitive cell, 29.81 Å³ per atom, 6.81 g/cm³", "Neighbours: Pb has 7 Br at 2.95 to 3.25 Å. Br1 has 3 Pb (1 at 2.95 and 2 at 3.14 Å). Br2 has 4 Pb (2 at 3.03, 1 at 3.24 and 1 at 3.25 Å).", "Formation energy: −0.882 eV per atom, from fcc Pb (space group Fm-3m) and solid Br₂ (space group Cmce).", "Magnetism: no moments survive from a start with parallel spins.", "Band gap (PBEsol): 3.03 eV, indirect, from a point near k = (0, 0.33, 0) to a point near k = (0.41, 0, 0.39). The least direct gap is 3.15 eV, at a point near k = (0.33, 0.31, 0). Spin–orbit coupling, which is left out, may narrow this gap. In our tests on 186 insulators with lead, pooled over methods from PBE and r²SCAN to hybrids and G₀W₀, it took 0.3 eV off the gap in the median, and up to 1.4. Here k is in the reciprocal axes of the conventional cell."]}, "run_times": {"this_calculation": ["PBEsol single point (12 atoms, 45 k-points, spin-polarised): 6 s on 4 vCPUs (AMD EPYC).", "PBEsol relaxation (12 atoms, 45 k-points, 8 steps): 9 s on 4 vCPUs (AMD EPYC).", "PBEsol relaxation (12 atoms, 108 k-points, 2 steps): 4 s on 16 vCPUs (AMD EPYC).", "PBEsol single point with band energies, 4 runs (12 atoms, 45 k-points): from 5 s (bands at 17 k-points) to 7 s (bands at 60 k-points) on 4 vCPUs (AMD EPYC), summing to 24 s.", "Together these used 3.7 vCPU-minutes."]}}